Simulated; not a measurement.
{"formula": "La2FePdN", "space_group": "P4/mmm", "property": "relaxed structure and formation energy", "method": {"name": "r²SCAN", "program": "dft", "known_error": "On magnetic metals in our tests, it missed measured formation enthalpies by 0.08 eV per atom and volumes by 2% on average. Its competing phases and elements may have used any of our builds. Put on one zero, their energies agreed within 0.13 meV per atom in nine of ten, but about one magnetic run in fifty ended in another state."}, "notes": ["A learned potential took the relaxation's first steps, and DFT finished it. No distortion of lower symmetry was looked for, except any that an order of spins or orbitals brings, so the crystal may be unstable against one.", "The hull is built from a list of measured and predicted phases of these elements, in the same method. Most of those were relaxed by a learned potential and then loosely by DFT, which in a few left the potential's cell as it was.", "In our tests the cohesive energies of 22 transition metals missed by 0.4 eV per atom on average, and a compound carries its elements' errors in proportion.", "The states at the Fermi level are averaged over about 0.1 eV.", "Our list of phases has no other structure of this formula, so none was compared.", "r²SCAN can give a metal moments that are too large, or that the real one lacks, and can choose the wrong order.", "r²SCAN puts the magnetic metals Cr, Fe and Co too low in energy beside many of their compounds, so this crystal's energy above the hull may be too high."], "values": {"formation_energy_eV_per_atom": -0.849, "energy_above_hull_meV_per_atom": 101, "cohesive_energy_eV_per_atom": 5.13, "band_gap_eV": 0.0, "states_at_fermi_level_per_eV_per_atom": 0.66, "unenhanced_sommerfeld_coefficient_mJ_per_K2_per_mol_of_atoms": 1.56, "density_g_per_cm3": 7.44, "volume_Å3_per_atom": 20.27, "magnetic_order": "antiferromagnetic", "kind_of_order_is_decided_in_this_method": true, "net_moment_μB_per_formula_unit": 0.0, "dimensions_of_bonding": 3, "is_polar": false, "nearest_neighbours_Å": {"Fe–N": 1.83, "La–N": 2.63, "La–Pd": 3.21}, "neighbours": {"La": "2 N at 2.63 Å (180° apart), 4 Fe at 3.21 Å, 4 Pd at 3.21 Å and 6 La (2 at 3.67 and 4 at 3.72 Å)", "Fe": "2 N at 1.83 Å (180° apart) and 8 La at 3.21 Å", "Pd": "8 La at 3.21 Å and 2 Pd at 3.67 Å", "N": "2 Fe at 1.83 Å (180° apart) and 4 La at 2.63 Å [NFe₂La₄ octahedron]"}, "shortest_distances_of_other_pairs_Å": {"Fe–Fe": 3.67, "Fe–Pd": 3.72}, "lowest_mixture_of_other_formulas": [{"formula": "LaN", "space_group": "I4mm", "share_of_atoms": 0.4, "formation_energy_eV_per_atom": -1.531, "structure_is_from": "our own calculations"}, {"formula": "LaPd", "space_group": "Cmcm", "share_of_atoms": 0.4, "formation_energy_eV_per_atom": -0.844, "structure_is_from": "the Materials Project"}, {"formula": "Fe", "share_of_atoms": 0.2}], "energy_above_that_mixture_meV_per_atom": 101}, "structure": {"cell": {"a": 5.258, "c": 3.667}, "sites": [["La", "2e", 0, 0.5, 0.5], ["Fe", "1a", 0, 0, 0], ["Pd", "1c", 0.5, 0.5, 0], ["N", "1b", 0, 0, 0.5]], "relaxed_in": "r²SCAN", "before_relaxation": {"source": "a calculated one from the Alexandria database", "space_group": "P4/mmm", "cell": {"a": 5.246, "c": 3.604}, "sites": [["La", "2e", 0, 0.5, 0.5], ["Fe", "1a", 0, 0, 0], ["Pd", "1c", 0.5, 0.5, 0], ["N", "1b", 0, 0, 0.5]]}}, "notes_on_the_results": {"notes": ["The formation energy is relative to double hcp La, ferromagnetic bcc Fe, fcc Pd (ferromagnetic in r²SCAN, unlike the real metal; the moments lower that metal by about 10 meV per Pd atom) and N₂ molecules.", "The LaN in the mixture lies 12 meV per atom below a measured form, which is in space group Fm-3m (COD 1537959)."]}, "run_times": {"relaxation_and_ground_state": ["The learned potential PET-OMat, first guess at the structure, which DFT may not use (5 atoms): 7 s on 4 vCPUs (Intel Xeon).", "r²SCAN single point, 15 runs: from 11 s (5 atoms, 432 k-points, light settings) to 39 s (10 atoms, 216 k-points, spin-polarised, light settings) on 4 vCPUs (Intel Xeon), summing to 6.1 min.", "r²SCAN single point, 5 runs (spin-polarised): from 15 s (20 atoms, 128 k-points, light settings) to 21 s (10 atoms, 490 k-points) on 16 vCPUs, summing to 92 s.", "r²SCAN relaxation, 2 runs (5 atoms): 19 s (350 k-points, 5 steps) and 32 s (384 k-points, spin-polarised, 7 steps) on 4 vCPUs (Intel Xeon).", "r²SCAN relaxation, 2 runs (10 atoms, spin-polarised, 5 steps): 11 s (245 k-points) and 29 s (192 k-points) on 16 vCPUs.", "r²SCAN single point (10 atoms, 216 k-points, spin-polarised, light settings): 38 s on 4 vCPUs (Intel Xeon).", "r²SCAN single point with band energies (10 atoms, 490 k-points, bands at 123 k-points, spin-polarised): 16 s on 16 vCPUs (AMD EPYC).", "Together these used 70 vCPU-minutes."]}}